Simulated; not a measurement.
{"formula": "RhPtZn2", "space_group": "Fm-3m", "property": "orbital make-up of the electronic states", "method": {"name": "r²SCAN, with Löwdin's projections of the states", "program": "our DFT code", "known_error": "In our tests on 61 crystals, our DFT code and VASP agreed within 0.05 eV on a centre and 1 point on a share nine times in ten, but another choice of orbitals often changes a share by 10 to 60% of itself, and typically moves a centre by 0.1 eV, or by 0.3 for an early metal's d and 0.7 for a metal's p."}, "notes": ["Our DFT code projects the states on free atoms' orbitals, made orthogonal by Löwdin's method, and our own script averages over energy, so counts and shares are approximate.", "A shell's centre is the mean energy of the middle 80% of its filled states, over all its element's atoms, and its marks are the means around their 10% and 90% points. Its count includes its share of the bonds, so a formally empty shell has one too.", "In our tests against measurement (in arXiv:1505.05245 and arXiv:2007.11150), r²SCAN put the d states of Zn and Cd 1.6 to 3.2 eV too high.", "Energies are from the Fermi level, and states are counted down to −12 eV, or −17 for Zn 3d. A shell may have gaps between its marks, so its centre is a mean and needn't be a level. Weight in a distant band can pull a mark far out, and the centre too.", "Densities of states are of both spins, and are converged to about 5%, except beside narrow peaks and in dips. Those at the Fermi level are averaged over about 0.1 eV, so beside a steep edge they take in its tail.", "The rest of the states lies in shells that aren't named, such as most elements' outer s, or in no orbital, as between the atoms. Most metals' empty p shells aren't projected on, so their neighbours' counts and shares take in part of that weight.", "These states are calculated without spin–orbit coupling, which would split Pt 5d."], "values": {"filled_shells": {"Rh 4d": {"electrons_per_atom": 8.8, "centre_eV": -2.04, "lower_mark_eV": -5.0, "upper_mark_eV": -0.8}, "Pt 5d": {"electrons_per_atom": 9.3, "centre_eV": -3.31, "lower_mark_eV": -6.0, "upper_mark_eV": -1.3}, "Zn 3d": {"electrons_per_atom": 10.0, "centre_eV": -7.05, "lower_mark_eV": -7.5, "upper_mark_eV": -5.9}}, "states_at_the_fermi_level_per_eV_per_atom": 0.3, "mean_states_per_eV_per_atom_in_ranges_from_the_fermi_level": {"−1.5 to 0 eV": 0.95, "−0.3 to 0 eV": 0.33, "0 to 0.3 eV": 0.22, "0 to 1.5 eV": 0.27}, "shares_at_the_fermi_level_percent": {"Rh 4d": 51, "Pt 5d": 22, "Zn 3d": 2, "the rest": 25}, "states_at_the_fermi_level_per_eV_per_atom_of_its_element": {"Rh 4d": 0.61, "Pt 5d": 0.26, "Zn 3d": 0.01}}, "structure": {"cell": {"a": 6.019}, "sites": [["Rh", "4a", 0, 0, 0], ["Pt", "4b", 0.5, 0.5, 0.5], ["Zn", "8c", 0.25, 0.25, 0.25]], "relaxed_in": "r²SCAN", "starting_structure": "a calculated one from the Open Quantum Materials Database"}, "ground_state": {"method": "r²SCAN", "program": "our DFT code", "energy_above_hull_meV_per_atom": 0, "magnetic_order": "none"}, "notes_on_the_results": {"notes": ["Within 1.5 eV of the Fermi level the density of states, per eV and atom and averaged over about 0.1 eV, is highest (2.46) at −1.10 eV. It stays above half of that from −1.28 to −0.88 eV. Within 1.5 eV of the Fermi level it is lowest (0.13) at +0.50 eV."]}, "run_times": {"this_property": ["Our DFT code, r²SCAN single point with density of states (4 atoms, 10×10×10 k-mesh, 19×19×19 k-mesh for the density of states): 12 s on 4 vCPUs (AMD EPYC)."]}}